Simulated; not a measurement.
{"property": "local vibrational modes of a defect", "host": "bulk hexagonal BN", "formula": "BN", "defect": "O on a site of N paired with O on a site of N", "symbol": "O_N–O_N", "charge": "-1", "space_group_of_the_host": "P6_3/mmc", "series": ["Local modes of O on a site of N paired with another defect, in bulk hexagonal BN", "Local modes of O_N–O_N in bulk hexagonal BN, by charge", "Local modes of O_N–O_N(-1) across hosts"], "method": "Every value is calculated by DFT, and not measured, in the plane-wave PAW program VASP 6.6.1, and is in the meta-GGA r²SCAN unless it's under another method's name. The cell has 96 sites, on the measured lattice (Wyckoff, Crystal Structures, volume 1, 1963), with one mean-value k-point, a cutoff of 500 eV and the PAW files B_GW, N_GW_new and O_GW_new. Its charge has a uniform background, and its forces no correction for that. Each run began with a rough one in PBEsol, from neutral atoms, whose mismatch in charge can set off a BRMIX warning there. The form and spin that it starts from were the lowest at this charge in HSE06, in a search of many sites, shapes and spins in our DFT code, on an earlier build, in which this charge is stable for some Fermi levels. That leaves out states whose carrier spreads into the host's bands. Such a search misses a lower form in about 4% of cases. r²SCAN relaxed that start, and moved each light atom (O#2 and O#1) by ±0.02 Å along three axes. The other force constants began as the perfect supercell's in r²SCAN, with guessed springs for new bonds. Those that a local mode needs were then calculated, by further moves along it, until at least 95% of it lay along calculated moves. That analysis is by our own code. To compare methods, the screened hybrid HSE06 and the GGAs PBEsol and RPBE were each set to relax the defect in that cell, and to move one light atom there along its stiffest axis. All keep that one lattice. Each method's own would change its values. There is no dispersion term, spin–orbit coupling, temperature or zero-point expansion of the lattice.", "lab_check": "For modes of heavier atoms, r²SCAN passed a check against 45 measured lines in semiconductors, with none in an oxide. It found no mode for one. Its harmonic values of the rest were 2.0% off on average and 9% at worst, and its changes between defects in one host were 8% off, with the right sign in 269 of the 270 that were over 3%. HSE06 was about 2% off, and PBEsol and RPBE 3 to 4% too low. Over both H and heavier atoms, 45 isotope shifts were 4.6% off. Most of the measured lines were read in abstracts, reviews and tables, and no mode in a gap of the host's bands was among them.", "known_error": "In 95 defects in oxides, nitrides and other crystals with wide gaps, a cell of about twice this size changed local modes by 0.5% on average and 2.6% at most, but for one that relaxed otherwise. A 2×2×2 k-mesh changed those of about 120 defects by 0.2% on average and 3% at most. Harder PAW files at 950 eV changed 115 defects' modes by 0.5% on average and 7% at most. Moving every atom changed three defects' by at most 0.2%. A mode near a band's edge can count as local in one cell and not in another, and one can be missed if it's weakly localised, above all in a gap, or if it lies mostly on a displaced neighbour. Under 1,000 cm⁻¹ HSE06's values, which come from its forces, are now and then rough. ", "definitions": "A local mode here lies outside the perfect crystal's phonon bands (over 1% above their top, or in a gap and 2.5% clear of them), and has at least 30% of its kinetic energy on the light atoms and their neighbours. The defect's other atoms may have modes of their own, which are given apart, and only where they were calculated and lie over 2% above the bands. The point group is that of the atoms within about 3 Å of the defect, to 0.05 Å. Modes that it makes degenerate are given as one, at their mean, since the cell's shape and its k-points can split them, and can lower the point group too. Wavenumbers are harmonic unless they're called anharmonic, and are for each element's commonest isotope. Whether a mode shows in infrared absorption or Raman scattering isn't calculated. A light atom's force constants and own wavenumbers are with every other atom held, along its three principal axes, and aren't lines of a spectrum. Its quartiles are those of the wavenumbers among which its kinetic energy along that axis is shared once all atoms move. Inside the host's bands these are rough, since they rest mostly on the perfect crystal's force constants, and are no sharp lines. A small v is a vacancy.", "structure_in_r²SCAN": {"shape": "One O lies between the sites, with 2 B at 1.40 to 1.41 Å. One O lies 0.40 Å from a 3-fold site of N, with 2 B at 1.38 Å. Those two atoms are 2.54 Å apart. Of the host's other atoms, these have drawn together: B–N from 2.50 to 1.58 Å. Of the host's other atoms, these have drawn apart: B–B from 1.45 to 2.17 Å.", "point_group": "C1", "atoms_Å": {"O#1": "0.000 0.000 0.000", "O#2": "-0.789 -1.929 1.460", "B#3": "-0.675 -3.281 1.234", "B#4": "-1.947 -1.189 1.318", "B#5": "-0.712 0.882 0.828", "B#6": "1.081 -0.345 0.844"}, "largest_force_left_eV/Å": 0.005}, "electrons_in_r²SCAN": {"net_spin_μB": 1, "moments_in_the_atoms'_spheres_μB": {"O#1": 0.07, "B#5": 0.05, "B#6": 0.16}, "least_gap_within_one_spin_at_the_k_point_eV": 1.54, "energies_of_other_net_spins_above_it_unrelaxed_eV": {"3 μB": 4.7}}, "top_of_the_host's_phonon_bands_in_r²SCAN": "1541 cm⁻¹, from the force constants of a perfect cell of 168 sites. Those lack the long-range field of the longest longitudinal optical waves, which may lie higher, or in a gap. Without that field a gap among the optical bands can also close, and a mode in it then isn't listed.", "local_modes": "In r²SCAN none was found about O#2 and O#1, whose motion is shared among the host's own modes, or only weakly localised.", "light_atoms_in_r²SCAN": [{"atom": "O#2", "neighbours_Å": {"B#3": 1.375, "B#4": 1.381}, "angle_between_them_°": 125, "principal_axes": [{"axis": "-0.50 0.87 0.03", "force_constant_eV/Å²": 54.1, "own_wavenumber_cm⁻¹": 959, "quartiles_cm⁻¹": [520, 970, 1240]}, {"axis": "0.86 0.49 0.14", "force_constant_eV/Å²": 27.8, "own_wavenumber_cm⁻¹": 687, "quartiles_cm⁻¹": [410, 580, 780]}, {"axis": "-0.11 -0.09 0.99", "force_constant_eV/Å²": 6.11, "own_wavenumber_cm⁻¹": 322, "quartiles_cm⁻¹": [120, 230, 320]}]}, {"atom": "O#1", "neighbours_Å": {"B#5": 1.404, "B#6": 1.414}, "angle_between_them_°": 101, "principal_axes": [{"axis": "-0.90 0.43 -0.10", "force_constant_eV/Å²": 34.2, "own_wavenumber_cm⁻¹": 763, "quartiles_cm⁻¹": [450, 680, 920]}, {"axis": "0.12 0.46 0.88", "force_constant_eV/Å²": 26.8, "own_wavenumber_cm⁻¹": 674, "quartiles_cm⁻¹": [190, 460, 790]}, {"axis": "0.43 0.78 -0.46", "force_constant_eV/Å²": 8.7, "own_wavenumber_cm⁻¹": 385, "quartiles_cm⁻¹": [260, 370, 390]}]}], "own_wavenumber_of_O#2_along_its_stiffest_axis": {"by_method_cm⁻¹": {"r²SCAN": 959, "HSE06": 975, "PBEsol": 950, "RPBE": 941}, "methods'_range_as_%_of_their_mean": 3.5}, "bonds_by_method_Å": {"mean from O#2 to B#3 and B#4": {"r²SCAN": 1.378, "HSE06": 1.375, "PBEsol": 1.382, "RPBE": 1.386}, "mean from O#1 to B#5 and B#6": {"r²SCAN": 1.409, "HSE06": 1.404, "PBEsol": 1.417, "RPBE": 1.423}}, "host_crystal": {"primitive_cell_Å": ["2.5040 0.0000 0.0000", "-1.2520 2.1685 0.0000", "0.0000 0.0000 6.6610"], "supercell_matrices": {"96 sites": [[3, 0, 1], [-3, 0, 1], [-2, -4, -1]]}}, "run_times": ["r²SCAN relaxation, force constants and local modes, in VASP, in the small cell (96 atoms): 3,126 s on 16 vCPUs (AMD EPYC).", "HSE06 relaxation and displacements, in VASP, in the small cell (96 atoms): 1,983 s on 32 vCPUs (AMD EPYC).", "PBEsol relaxation and displacements, in VASP, in the small cell (96 atoms): 643 s on 16 vCPUs (AMD EPYC).", "RPBE relaxation and displacements, in VASP, in the small cell (96 atoms): 987 s on 16 vCPUs (AMD EPYC).", "r²SCAN single point at another spin, in VASP, in the small cell (96 atoms): 131 s on 16 vCPUs (Intel Xeon)."]}